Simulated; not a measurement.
{"formula": "TiCo6Si6", "space_group": "P6/mmm", "property": "magnetic ground state among collinear orders", "method": {"name": "r²SCAN", "program": "dft", "known_error": "On metals with no moment on V to Ni or in an f shell in our tests, it told rightly whether a magnet has a net moment or is an antiferromagnet in 4 of 7, gave moments to 7 of 18 that have no magnetic order, and made weak magnets' moments several times too large. Its competing phases and elements may have used any of our builds. Put on one zero, their energies agreed within 0.13 meV per atom in nine of ten, but about one magnetic run in fifty ended in another state."}, "notes": ["The moments are spins alone, and a site's is that within a sphere whose radius is about 0.4 of its atom's shortest bond.", "The polarisation is averaged over about 0.1 eV.", "r²SCAN puts the magnetic metals Cr, Fe and Co too low in energy beside many of their compounds, so one that has been made can seem unstable, most of all where that element is among its competing phases.", "r²SCAN can give a metal moments that are too large, or that the real one lacks, and can choose the wrong order."], "caution": "Some of these results are doubtful; see the notes after them.", "structure": {"cell": {"a": 4.814, "c": 7.41}, "sites": [["Ti", "1a", 0, 0, 0], ["Co", "6i", 0.5, 0, 0.2491], ["Si", "2c", "1/3", "2/3", 0], ["Si", "2d", "1/3", "2/3", 0.5], ["Si", "2e", 0, 0, 0.3395]], "relaxed_in": "r²SCAN", "starting_structure": "a guess, made by putting other elements into a known structure and scaling its cell"}, "values": {"magnetic_order": "ferromagnetic", "kind_of_order_is_decided_in_this_method": false, "net_moment_μB_per_formula_unit": 0.91, "magnetisation_T": 0.071, "site_moments_μB": {"Ti": 0.52, "Co": 0.03}, "spin_polarisation_at_fermi_level_percent": 1, "list_of_orders": [{"order": "parallel spins", "energy_meV_per_magnetic_atom": 0}, {"order": "spins opposed in none of the Ti–Ti pairs at 4.81 Å and all at 7.41 Å", "energy_meV_per_magnetic_atom": 0.4}, {"order": "spins opposed in 1/3 of the Ti–Ti pairs at 4.81 Å and none at 7.41 Å", "energy_meV_per_magnetic_atom": 8.6}, {"order": "spins opposed in 2/3 of the Ti–Ti pairs at 4.81 Å and none at 7.41 Å", "energy_meV_per_magnetic_atom": 20}]}, "ground_state": {"method": "r²SCAN", "program": "dft", "energy_above_hull_meV_per_atom": 102}, "notes_on_the_results": {"notes": ["By their coarse meshes of k-points, the list's energies can be several meV off.", "The magnetic order is undecided, since the lowest states are too close to rank with confidence. One of them has opposed spins and no net moment, and the values are for another.", "This is the lowest state found from six collinear starts. The list's distances and energies, per Ti, are from rougher runs with fewer k-points, on the structure relaxed from parallel spins. With the full k-points, and relaxed only where that promised a gain, the best other state lies 0.1 meV per Ti higher. The list leaves out further states, from +27 up."]}}